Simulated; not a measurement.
{"formula": "BaS", "space_group": "Fm-3m", "property": "point defect", "of": {"defect": "Ba vacancy"}, "method": {"name": "r²SCAN+rVV10 supercell at one k-point, searched from several starting structures in PBEsol, corrected for its size, and set against HSE06's band edges", "program": "VASP 6.6.1, with our DFT code for the band edges and the permittivity, and pydefect 0.10.1 for the correction", "known_error": "This sort of defect wasn't checked systematically, but donors' levels deeper than 0.1 eV were 0.4 eV from measured ones on average, and anion vacancies' 0.6 eV, and localised holes were up to 0.8 eV too deep; formation energies were 0.5 eV off for Schottky and Frenkel pairs, nearly all in halides, and a like calculation of neutral oxygen vacancies was 0.8 eV off."}, "notes": ["Charges from +4 to −2 were calculated, in a supercell of 54 atoms whose images lie 13.6 Å apart. There, at one mean-value k-point, away from Γ, VASP relaxed 36 defect structures with PBEsol, and then, with r²SCAN+rVV10, the best at each charge that the defect held. A relaxation stops, often at its first step in the second functional, once it is predicted to gain under 4 meV more in the first or 8 meV in the second, and that gain is counted. One that runs out of steps may have up to 50 meV left. The size correction (after Kumagai and Oba) uses a static permittivity of 12.7.", "The remaining notes are on the crystal's structure and ground state.", "The gap in r²SCAN+rVV10 is typically 20 to 30% too narrow, by our tests."], "caution": "Some of these results are doubtful; see the notes after them.", "values": {"host_band_gap_eV": 3.12, "stable_charges": [4, 2, -1, -2], "further_charges_may_be_stable": true, "transition_levels": [{"charges": "+4/+2", "above_valence_band_eV": 0.15, "below_conduction_band_eV": 2.97}, {"charges": "+2/-1", "above_valence_band_eV": 0.81, "below_conduction_band_eV": 2.31}, {"charges": "-1/-2", "above_valence_band_eV": 1.02, "below_conduction_band_eV": 2.09, "kind": "hole localised at the defect"}], "formation_energy_with_fermi_level_at_valence_band_top_eV": {"+4": 1.15, "+3": 1.38, "+2": 1.45, "+1": 2.51, "0": 3.38, "-1": 3.88, "-2": 4.91}, "formation_energy_with_fermi_level_in_mid_gap_eV": 1.79, "growth_for_these_energies": {"favours_the_defect": "most", "chemical_potentials_from_elements_at_0_K_eV": {"Ba": -4.7}, "in_equilibrium_with": ["solid BaS₃ from the Materials Project"]}, "opposite_growth": {"chemical_potentials_from_elements_at_0_K_eV": {"Ba": 0.0}, "in_equilibrium_with": ["elemental Ba"], "adds_to_formation_energy_eV": 4.7}, "unpaired_electrons": {"+4": 0, "+2": 0, "-1": 1, "-2": 0}, "capture_of_a_carrier": {"charge_before": 2, "captures": "electron", "zero_phonon_line_eV": 2.06, "relaxation_energy_eV": 1.33, "mean_phonon_energy_meV": 20, "huang_rhys_factor": 68.2, "classical_barrier_to_nonradiative_capture_eV": 0.1, "emission_peak_if_radiative_eV": 0.72, "emission_width_at_300_K_eV": 0.63}}, "structure": {"cell": {"a": 6.392}, "sites": [["Ba", "4a", 0, 0, 0], ["S", "4b", 0.5, 0.5, 0.5]], "relaxed_in": "r²SCAN+rVV10", "starting_structure": "a measured one from the Crystallography Open Database"}, "ground_state": {"method": "r²SCAN+rVV10", "program": "our DFT code", "energy_above_hull_meV_per_atom": 0, "magnetic_order": "none"}, "notes_on_the_results": {"notes": ["Aligned by the mean electrostatic potential, HSE06's valence-band top lies 0.40 eV below r²SCAN+rVV10's, and its conduction-band bottom 0.31 eV above r²SCAN+rVV10's, whose gap is 2.41 eV with the supercell's settings. Unless it is said below, a deep level stays put while those edges move, so its depth changes by that edge's shift.", "The level (+4/+2) takes more than one electron at once, but there the charge +3 lies 0.08 eV higher, so near that a negative U isn't shown. The level (+2/−1) takes more than one electron at once (negative U), and there the charge +1 lies 0.25 eV higher and 0 lies 0.31 eV higher. At the level (−1/−2) the hole is localised on a single S (one with 5 Ba neighbours). Its energy is taken from the orbital that it empties, in the distorted cell with that orbital filled, since r²SCAN would spread it out, and moves with the valence-band top from r²SCAN to HSE06.", "At a charge of −2, its 6 nearest S (at first 3.20 Å away) move about 0.15 Å outwards. At a charge of +2, one S atom nearby moves 2.7 Å, into the empty site, and then has 2 S at 2.10 Å. At a charge of +4, one S atom nearby moves 3.7 Å, into the empty site, and then has 3 S at 2.09 Å. At a charge of −1 the defect has the localised hole. 74% of its orbital is on one S, with 6% on one Ba nearby. The S's 5 bonds to Ba, of 3.06 to 3.14 Å, lengthen by between 0.10 and 0.13 Å.", "At a charge of 0 it or the atoms near it can rearrange, but the best such structure that was found misses being stable by 0.31 eV where it comes nearest: one S atom nearby moves 2.9 Å, into the empty site, and then has 1 S at 2.08 Å.", "At a charge of +2 the defect can capture an electron from the conduction-band bottom, which frees 2.06 eV. The atoms then move, by 6.8 amu^½ Å in mass-weighted distance, and give 1.33 eV to phonons, so the emission peaks at 0.72 eV. Of that relaxation, 0.24 eV is the correction for the cell's size, mostly for the ions' polarisation beyond it. The motion and its forces are only those within the cell. By the forces that set off that motion, the phonons' mean energy is 20 meV, and so the Huang–Rhys factor is 68. That makes the band 0.38 eV wide at half its height in the cold, and 0.63 eV at 300 K. The two states' parabolas cross 0.10 eV up, which is the classical barrier to capture without light. Any error in HSE06's gap passes into these energies. This capture is at the level (+2/+1), 1.06 eV above the valence-band top and 2.06 eV below the conduction-band bottom. That isn't among the levels above, since the state at a charge of +1 misses being stable by 0.25 eV where it comes nearest. In that state, with one unpaired electron and 76% of the atoms' spin on two S, one S atom nearby moves 3.0 Å, into the empty site, and then has 1 S at 2.05 Å. Stiff modes rule the phonons' mean energy, so the Huang–Rhys factor is a lower bound. In our tests in GaN, this method's emission peaks were 0.15 to 0.9 eV too low.", "At a charge of 0 or above, the vacancy's holes can bond the anions around it in many ways. So further starting structures brought those anions together, or moved one towards the empty site. The most promising new structures, if any, were also relaxed in r²SCAN+rVV10, and count where it finds them clearly lower. A still lower one isn't ruled out. That near the valence-band top, and at so high a charge, (+4/+2) may not lie in the gap at all, given the error of the correction for the cell's size.", "With the Fermi level less than 0.67 eV below the conduction-band bottom its energy is below zero, so it would form until it had pushed the Fermi level back.", "The size correction reaches 1.7 eV, so the energy at a charge of +4 is less sure. The level (+4/+2) lies inside r²SCAN's own valence band, and would leave the gap if it moved with that edge to HSE06's. At a charge of +4 it has in effect become S on Ba's site beside a vacancy of S. No barrier to that change was calculated, so a plain vacancy may persist, with other levels. Only the nearest neighbours are listed, so longer bonds may be left out. HSE06 often makes so wide a gap too narrow, by a few tenths of an eV or, in the widest, by over 2 eV, so levels may lie further from one edge or both than is given, and one just inside the true gap may be missed. The edges' error also passes into the formation energies of charged states, and of those with a shallow or localised carrier."]}, "run_times": {"this_property": ["Our DFT code, r²SCAN single point, 2 runs (2 atoms): 4 s (5×5×5 k-mesh) and 4 s (8×8×8 k-mesh) on 4 vCPUs (AMD EPYC).", "Our DFT code, r²SCAN single point with band energies, 3 runs (2 atoms, 5×5×5 k-mesh): from 3 s (bands at 6 k-points) to 5 s (bands at 47 k-points) on 4 vCPUs (AMD EPYC), summing to 12 s.", "Our DFT code, HSE06 single point with band energies (2 atoms, 5×5×5 k-mesh, bands at 2 k-points): 10 s on 16 vCPUs (Intel Xeon).", "Our DFT code, r²SCAN single point with band energies (2 atoms, 7×7×7 k-mesh, bands at 4 k-points): 4 s on 4 vCPUs (Intel Xeon).", "Our DFT code, r²SCAN DFPT Γ-point phonons, permittivity and Born charges with their ground state (2 atoms, 6×6×6 k-mesh, further k-points of its own for the field's response): 11 s on 4 vCPUs (Intel Xeon).", "pydefect, finite-size charge corrections, 44 runs: 1 to 3 s each on 4 vCPUs, summing to 91 s.", "Its runs, timed or not, include those on the perfect crystal, and any on an element, but not those behind its hull of competing phases."]}}